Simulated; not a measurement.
{"title": "Ligand exchange on a hydrogen-ended face, on Si(100)-(2×1), with one H on each dimer atom: B(NMe₂)₃ binds at Si–H and loses NMe₂ as HNMe₂", "sort": "ligand exchange on a hydrogen-ended face", "process": "Steps of this sort occur in a precursor's half-cycle of atomic layer deposition. These molecules and this surface are one of many combinations that were calculated for comparison, and need not be a working process.", "equation": "Si–H* + B(NMe₂)₃ → Si–B(NMe₂)₂* + HNMe₂", "notation": "A star marks what is bound to the surface. NMe₂ is dimethylamido.", "surface": "Si(100)-(2×1), with one H on each dimer atom", "molecules": ["B(NMe₂)₃, tris(dimethylamino)borane", "HNMe₂, dimethylamine"], "series": [{"series": "on several surfaces: B(NMe₂)₃ binds at X–H and loses NMe₂ as HNMe₂", "what_changes": "the surface", "here": "Si(100)-(2×1), with one H on each dimer atom"}, {"series": "on Si(100)-(2×1), with one H on each dimer atom: M(NMe₂)₃ binds at Si–H and loses NMe₂ as HNMe₂", "what_changes": "the central atom M", "here": "B"}, {"series": "on Si(100)-(2×1), with one H on each dimer atom: BL₃ binds at Si–H and loses L as HL", "what_changes": "the ligand L", "here": "NMe₂"}], "method": {"slab": "The slab was cut from the bulk crystal, with 7 atomic layers and an H-capped back. The lowest 2 layers and their H are held. The cell has r²SCAN+rVV10's own lattice constants. This is the flat monohydride, whereas a wafer that was last cleaned in HF is rougher and richer in H. For this record DFT relaxed all but the 32 held atoms of the slab's 80 (Si₅₆H₂₄), in a periodic cell of 10.87 by 10.87 Å at 90° (1.18 nm²) that is 30 Å high. Any DFT that went into making the slab beforehand, as for its lattice constants, was done in our DFT code, another plane-wave PAW code.", "dft": "Plane-wave PAW DFT in VASP 6.6.1, with a cutoff of 500 eV, a 2×2 mesh of k-points shifted from Γ by 0.5 and 0.5 of a step, Gaussian smearing of 0.01 eV and a dipole correction. Each gas is one molecule in a box, at the same cutoff. The PAW datasets are VASP's B_GW, C_GW_new, H_GW, N_GW_new and Si, whose projectors are applied in real space on slabs. Structures were converged on r²SCAN+rVV10's own forces, to 0.03 eV/Å unless a doubt says otherwise, by our optimiser, in which a learned potential only chooses the next point. Each energy is then a single point from a fresh start, with its total moment held at a whole number. Where a closed shell on a slab had orbitals that polarise easily, or a narrow gap, a start with opposed moments was tried too, and a triplet if that won, if the gap was narrow or, in r²SCAN+rVV10, if one atom had filled and empty levels close together. A molecule with a small gap was tried at other total moments. Other methods began from r²SCAN+rVV10's moments, and on a slab kept an open shell's total. The lowest state is given, and that search can miss a lower one. The values in HSE06-D3(BJ), rev-vdW-DF2 and RPBE are such single points on r²SCAN+rVV10's structures, and not those methods' own minima or saddles. RPBE has no dispersion term, so can put a state that dispersion binds, as it does a large adsorbed molecule, far too high. Short launches in RPBE start each run, seed its spins, and print the charges of r²SCAN+rVV10's orbitals, which they then hold still. Their energies and forces, of which VASP can warn, aren't used.", "search": "Paths were searched with the potential PET-MAD (PET-MAD-S 1.6, learned from r²SCAN without spin), with D3(BJ) added. From 2 choices of reacting atoms it relaxed 242 poses with the bonds half made, tried to climb from 29 of them to saddles, and drove the bonds from 20 other starts, and found 21 paths, repeats included. A second learned potential made 133 further searches for saddles and relaxed 200 poses of the adsorbed gas. 3 of the lowest paths were then tried in DFT. The record gives one that runs downhill from the gas if there is one, and otherwise the lowest, preferring those without side reactions. Each saddle has a negative curvature in DFT, and was followed down on both sides. A lower path, or another reaction altogether, may exist. Any barrier between the gas and the path's start wasn't searched for in DFT.", "clusters": "A value “on a cluster” is the slab's in HSE06-D3(BJ), plus the named method's less HSE06-D3(BJ)'s on C6H28BN3Si4, which is cut from each structure around the reacting atoms, with H on its 8 cut bonds. A gas is its own cluster. Those runs are PySCF's, all-electron and scalar-relativistic (X2C), with density fitting and no counterpoise correction. The functionals are in x2c-TZVPPall with added diffuse functions, and the VV10 and rVV10 terms are evaluated on densities that were converged without them. Whatever the cluster leaves out, such as most of a molecule's binding by dispersion, stays the hybrid's. As a test of the cut, the change from r²SCAN+rVV10 to HSE06-D3(BJ) in the barrier differs by 0.03 eV between cluster and slab, or 3% of that value. In six other cases, ωB97M-V's values on a cluster lay a mean 0.07 eV (6%) from its values on the whole slab in our DFT code, mostly binding more, and 0.19 eV (25%) for one adsorption.", "zero_point_terms": "They are harmonic, from the vibrations of 18 atoms at and around the reacting bonds, with all the others held. Each is for r²SCAN+rVV10's own states, and needn't suit a method whose value is between others. None is given for a value whose free molecule isn't wholly among those atoms. DFT's are from central differences of 0.03 Å, which soften the turning of an X–H, so that a free H₂'s or HF's reads up to about 200i cm⁻¹. "}, "known_errors": ["This sort of step hasn't been checked against measurements. Where 17 of our saddles' energies from the gas were set against experiments, mostly for small molecules on silicon and metals, r²SCAN+rVV10 was off by 0.38 eV on average (70% of their mean size), and too low in 16. On the same structures the error was 0.30 eV (55%) in rev-vdW-DF2, 0.28 eV (51%) in RPBE. These checks, and any counts of repeated searches, are from calculations in our DFT code, another code. On our DFT code's structures for 81 cases, VASP's barriers and energies differed from that code's by a mean 0.016 eV in r²SCAN+rVV10 (1.4% of their mean size), by 0.009 eV or less in HSE06-D3(BJ) and RPBE (under 1%), and by 0.031 eV in rev-vdW-DF2 (3%). In the 38 quickest of 64 cases that were repeated whole, r²SCAN+rVV10's values differed by a median 0.013 eV (1%). But three of those searches ended with another path or site, and had values up to fourfold, or 1.5 eV, apart.", "In 97 random steps of this kind, searched with one potential, a second search with twice the tries found a path more than 0.1 eV lower, or one with no barrier, in 16, where barriers averaged 0.9 eV. Three slower ones hadn't ended, and neither search can find a mechanism that wasn't among its routes.", "In our DFT code, a finer k-mesh moved barriers and reaction energies by under 0.01 eV on average (under 1%), and by 0.17 eV at most.", "Energies are electronic ones, extrapolated to no smearing, with no zero-point, thermal or entropy terms and no spin–orbit coupling. They hold for this slab and coverage, and the slab's size wasn't varied for this case."], "doubts": ["Some of these results are doubtful; see the notes after them."], "reacting_bonds": {"site_and_mechanism": "at a SiH bonded to three Si, with that group's own hydrogen", "bonds_to_form": ["H79–N92", "B81–Si55"], "bonds_to_break": ["Si55–H79"], "bonds_free_to_break_or_stay": ["B81–N92"]}, "outcome": "One saddle was found on the path.", "values": [{"quantity": "barrier", "definition": "The energy of the saddle less that of the path's start.", "eV": {"r²SCAN+rVV10": 1.28, "HSE06-D3(BJ)": 1.19, "rev-vdW-DF2": 1.23, "RPBE": 1.7, "ωB97M-V on a cluster": 1.36}}, {"quantity": "saddle's energy from the gas", "definition": "The energy of the saddle less that of the reactants apart. It's negative where the saddle lies below the gas's level.", "eV": {"r²SCAN+rVV10": 0.75, "HSE06-D3(BJ)": 0.58, "rev-vdW-DF2": 0.68, "RPBE": 2.1, "ωB97M-V on a cluster": 0.77}, "agreement": "The slab's 3 methods with dispersion agree on the sign, and span 0.17 eV, or 23% of r²SCAN+rVV10's value. RPBE, without dispersion, has the same sign as r²SCAN+rVV10."}, {"quantity": "reverse barrier", "definition": "The energy of the saddle less that of the path's end.", "eV": {"r²SCAN+rVV10": 0.06, "HSE06-D3(BJ)": 0.01, "rev-vdW-DF2": 0.03, "RPBE": -0.13, "ωB97M-V on a cluster": 0.06}, "agreement": "The slab's 3 methods with dispersion span 0.05 eV. RPBE, without dispersion, has the opposite sign to r²SCAN+rVV10.", "zero_point_term_to_add_eV": {"r²SCAN+rVV10": 0.0}}, {"quantity": "largest rise", "definition": "Each method's own largest rise from one state to a later one, between the reactants and the products, among the states that it calculated. In r²SCAN+rVV10 it's from the path's start to the saddle.", "eV": {"r²SCAN+rVV10": 1.28, "HSE06-D3(BJ)": 1.19, "rev-vdW-DF2": 1.23, "RPBE": 2.24, "ωB97M-V on a cluster": 1.36}}, {"quantity": "adsorption energy", "definition": "The energy of the path's start less that of the reactants apart. It's negative where the gas binds, before it reacts. Only places near the reacting sites were searched.", "eV": {"r²SCAN+rVV10": -0.53, "HSE06-D3(BJ)": -0.61, "rev-vdW-DF2": -0.55, "RPBE": 0.4, "ωB97M-V on a cluster": -0.59}, "agreement": "The slab's 3 methods with dispersion agree on the sign, and span 0.08 eV, or 15% of r²SCAN+rVV10's value. RPBE, without dispersion, has the opposite sign to r²SCAN+rVV10."}, {"quantity": "reaction energy", "definition": "The energy of the products apart less that of the reactants apart. It's negative where the step releases energy. The surface after was relaxed from this path's end, and may not be in its lowest form.", "eV": {"r²SCAN+rVV10": 0.54, "HSE06-D3(BJ)": 0.38, "rev-vdW-DF2": 0.49, "RPBE": 1.03, "ωB97M-V on a cluster": 0.54}, "agreement": "The slab's 3 methods with dispersion agree on the sign, and span 0.16 eV, or 30% of r²SCAN+rVV10's value. RPBE, without dispersion, has the same sign as r²SCAN+rVV10."}, {"quantity": "reaction energy before anything leaves", "definition": "The energy of the path's end less that of the reactants apart.", "eV": {"r²SCAN+rVV10": 0.69, "HSE06-D3(BJ)": 0.57, "rev-vdW-DF2": 0.65, "RPBE": 2.24, "ωB97M-V on a cluster": 0.71}, "agreement": "The slab's 3 methods with dispersion agree on the sign, and span 0.12 eV, or 17% of r²SCAN+rVV10's value. RPBE, without dispersion, has the same sign as r²SCAN+rVV10."}, {"quantity": "desorption energy of what leaves", "definition": "The energy of the products apart less that of the path's end. It includes the surface's relaxation afterwards, and no barrier to it was searched for.", "eV": {"r²SCAN+rVV10": -0.16, "HSE06-D3(BJ)": -0.18, "rev-vdW-DF2": -0.16, "RPBE": -1.21, "ωB97M-V on a cluster": -0.17}}], "notes": ["A separate search over sites and conformers found no product of this equation alone that lies more than 0.05 eV below this path's.", "No rate is given, since the barrier or the vibrations that were calculated don't support one.", "HSE06-D3(BJ)'s exact exchange is on VASP's coarser grid (PRECFOCK = Fast). "], "states": {"about": "All of these are r²SCAN+rVV10's, unless a key names another method. An atom's number is its place in the cell, and a bonded neighbour is any atom within about 1.3 times the sum of the covalent radii, which at a saddle can be a mere contact. Energies count from the surface before the step, with any arriving gas far away. An imaginary wavenumber is from DFT's curvature along a direction that the optimiser's model gave, so its size is roughly a lower limit. Stiff vibrations are the harmonic ones above 1300 cm⁻¹, of the atoms around the reacting bonds alone. A slab's gap and edges are those of the whole thin slab at its k-points, surface states and underside included, so they aren't the material's own. Those points omit Γ, so they can overstate even the slab's gap, and serve only to compare states. Where a molecule has no bound empty level, its LUMO is a state of its box. The dipole is the whole cell's, and is positive where its positive end is on top. Bader's charges are left out where their basins were doubtful, and on a slab with covalent bonds between like atoms, where their signs can mislead. Hirshfeld's are on another scale, and are usually several times smaller. ", "in_order": [{"state": "the surface before the step", "is": "a minimum", "lengths_Å": {"Si55–H79": 1.49}, "stiff_vibrations_per_cm": [2152, 2159], "bonded_neighbours_Å": {"Si55": "H79 1.49, Si47 2.35, Si42 2.36, Si54 2.41", "H79": "Si55 1.49"}, "hirshfeld_charges_e": {"Si55": 0.07, "H79": -0.07}, "gap_eV": {"r²SCAN+rVV10": 1.69, "HSE06-D3(BJ)": 2.12}, "band_edges_from_the_vacuum_eV": {"r²SCAN+rVV10": {"highest_filled": -5.26, "lowest_empty": -3.56}, "HSE06-D3(BJ)": {"highest_filled": -5.5, "lowest_empty": -3.38}}, "dipole_e_Å": 0.04}, {"state": "the arriving gas", "is": "a molecule of BC₆H₁₈N₃", "lengths_Å": {"B81–N92": 1.44}, "bonded_neighbours_Å": {"B81": "N83 1.44, N101 1.44, N92 1.44", "N92": "B81 1.44, C93 1.44, C91 1.44"}, "hirshfeld_charges_e": {"B81": 0.18, "N92": -0.14}, "homo_lumo_gap_eV": {"r²SCAN+rVV10": 4.55, "HSE06-D3(BJ)": 4.92}}, {"state": "the path's start", "is": "a minimum", "energy_eV": -0.53, "lengths_Å": {"H79–N92": 2.52, "B81–Si55": 4.0, "Si55–H79": 1.49, "B81–N92": 1.44}, "bonded_neighbours_Å": {"Si55": "H79 1.49, Si47 2.35, Si42 2.36, Si54 2.41", "H79": "Si55 1.49", "B81": "N83 1.44, N101 1.44, N92 1.44", "N92": "B81 1.44, C91 1.44, C93 1.44"}, "hirshfeld_charges_e": {"Si55": 0.07, "H79": -0.06, "B81": 0.18, "N92": -0.13}, "gap_eV": {"r²SCAN+rVV10": 1.42, "HSE06-D3(BJ)": 2.12}, "dipole_e_Å": 0.13}, {"state": "the saddle", "is": "a saddle", "energy_eV": 0.75, "lengths_Å": {"H79–N92": 1.02, "B81–Si55": 2.72, "Si55–H79": 2.83, "B81–N92": 1.63}, "angles_deg": {"Si55–H79–N92": 105, "B81–N92–H79": 104, "H79–Si55–B81": 45, "N92–B81–Si55": 93}, "bonded_neighbours_Å": {"Si55": "Si47 2.39, Si42 2.42, Si54 2.43", "H79": "N92 1.02", "B81": "N83 1.44, N101 1.45, N92 1.63", "N92": "H79 1.02, C91 1.49, C93 1.49, B81 1.63"}, "hirshfeld_charges_e": {"Si55": -0.05, "H79": 0.12, "B81": 0.16, "N92": -0.01}, "gap_eV": {"r²SCAN+rVV10": 1.54, "HSE06-D3(BJ)": 1.99}, "dipole_e_Å": 0.94}, {"state": "the path's end", "is": "a minimum", "energy_eV": 0.69, "lengths_Å": {"H79–N92": 1.02, "B81–Si55": 2.33, "Si55–H79": 2.82, "B81–N92": 1.71}, "bonded_neighbours_Å": {"Si55": "B81 2.33, Si47 2.40, Si54 2.43, Si42 2.44", "H79": "N92 1.02", "B81": "N83 1.47, N101 1.48, N92 1.71, Si55 2.33", "N92": "H79 1.02, C91 1.48, C93 1.49, B81 1.71"}, "hirshfeld_charges_e": {"Si55": 0.01, "H79": 0.12, "B81": 0.12, "N92": -0.02}, "gap_eV": {"r²SCAN+rVV10": 1.54, "HSE06-D3(BJ)": 2.1}, "dipole_e_Å": 0.62}, {"state": "the surface after the step", "is": "a minimum", "lengths_Å": {"B81–Si55": 2.07}, "stiff_vibrations_per_cm": [1396, 2139], "bonded_neighbours_Å": {"Si55": "B81 2.07, Si42 2.37, Si47 2.38, Si54 2.43", "B81": "N101 1.42, N83 1.43, Si55 2.07"}, "hirshfeld_charges_e": {"Si55": 0.04, "B81": 0.09}, "gap_eV": {"r²SCAN+rVV10": 1.69, "HSE06-D3(BJ)": 2.12}, "band_edges_from_the_vacuum_eV": {"r²SCAN+rVV10": {"highest_filled": -4.56, "lowest_empty": -2.88}, "HSE06-D3(BJ)": {"highest_filled": -4.84, "lowest_empty": -2.73}}, "dipole_e_Å": 0.49}, {"state": "the leaving gas", "is": "a molecule of C₂H₇N", "lengths_Å": {"H79–N92": 1.01}, "bonded_neighbours_Å": {"H79": "N92 1.01", "N92": "H79 1.01, C93 1.45, C91 1.45"}, "hirshfeld_charges_e": {"H79": 0.1, "N92": -0.17}, "homo_lumo_gap_eV": {"r²SCAN+rVV10": 5.13, "HSE06-D3(BJ)": 5.61}}]}, "structures": {"about": "Positions in Å of the reacting groups and the atoms that hold them, with the vacuum along +z. The slab is periodic in its plane, so two bonded atoms may be printed a cell apart. The minima and saddles are r²SCAN+rVV10's.", "the path's start": "Si42 6.87 9.44 13.73; Si47 9.60 12.15 13.71; Si54 10.36 8.66 14.94; Si55 8.67 10.37 14.93; H79 8.32 10.77 16.32; B81 8.83 11.06 18.87; C82 9.45 8.84 19.93; N83 8.65 9.64 19.03; C84 7.70 8.84 18.29; H85 8.81 8.27 20.61; H86 10.08 8.12 19.39; H87 10.10 9.48 20.53; H88 7.12 9.46 17.61; H89 7.00 8.31 18.95; H90 8.22 8.07 17.69; C91 7.91 13.10 17.68; N92 7.73 11.91 18.48; C93 6.34 11.61 18.73; H94 7.40 13.00 16.71; H95 7.49 13.99 18.17; H96 8.97 13.27 17.49; H97 5.79 11.36 17.80; H98 5.83 12.47 19.17; H99 6.24 10.77 19.42; C100 10.31 12.96 19.66; N101 10.12 11.65 19.10; C102 11.37 10.99 18.79; H103 10.93 12.91 20.57; H104 10.81 13.65 18.96; H105 9.34 13.40 19.94; H106 11.18 10.05 18.26; H107 11.98 11.63 18.13; H108 11.97 10.78 19.68", "the saddle": "Si42 6.95 9.50 13.83; Si47 9.57 12.08 13.77; Si54 10.32 8.69 14.96; Si55 8.67 10.44 15.26; H79 6.87 11.90 16.88; B81 8.59 11.16 17.88; C82 8.90 9.14 19.33; N83 8.05 9.99 18.52; C84 6.94 9.25 17.97; H85 8.29 8.58 20.04; H86 9.46 8.41 18.72; H87 9.62 9.75 19.88; H88 6.30 9.87 17.33; H89 6.32 8.81 18.76; H90 7.30 8.42 17.34; C91 7.99 13.57 17.07; N92 7.45 12.30 17.62; C93 6.55 12.56 18.78; H94 7.16 14.23 16.81; H95 8.63 14.05 17.80; H96 8.57 13.34 16.18; H97 5.75 13.24 18.47; H98 7.12 13.01 19.59; H99 6.13 11.61 19.13; C100 10.09 12.69 19.26; N101 9.89 11.69 18.23; C102 11.11 10.95 18.00; H103 10.54 12.23 20.17; H104 10.77 13.48 18.93; H105 9.16 13.15 19.58; H106 10.97 10.23 17.19; H107 11.91 11.64 17.71; H108 11.45 10.40 18.89", "the path's end": "Si42 6.93 9.50 13.86; Si47 9.58 12.09 13.80; Si54 10.36 8.65 14.96; Si55 8.70 10.41 15.27; H79 6.77 11.95 16.63; B81 8.53 10.99 17.52; C82 8.86 9.02 19.06; N83 7.96 9.90 18.34; C84 6.84 9.16 17.84; H85 8.31 8.49 19.85; H86 9.31 8.25 18.41; H87 9.66 9.58 19.53; H88 6.19 9.77 17.22; H89 6.23 8.74 18.66; H90 7.17 8.30 17.22; C91 7.94 13.53 17.06; N92 7.35 12.22 17.42; C93 6.44 12.36 18.58; H94 7.15 14.26 16.90; H95 8.60 13.86 17.86; H96 8.53 13.42 16.15; H97 5.62 13.04 18.31; H98 6.98 12.77 19.42; H99 6.04 11.39 18.86; C100 9.88 12.21 19.29; N101 9.81 11.58 17.99; C102 11.08 11.00 17.67; H103 10.24 11.52 20.08; H104 10.57 13.07 19.27; H105 8.90 12.57 19.62; H106 11.10 10.62 16.65; H107 11.88 11.75 17.76; H108 11.36 10.15 18.33"}, "notes_on_the_results": {"doubts": ["The products apart lie below the path's end, so the surface or the molecule has rearranged, and the desorption energy is no plain binding energy."]}, "run_times": ["search for the step's paths with the learned potential PET-MAD and D3(BJ) (108 atoms): 4,525 s on 16 vCPUs (AMD EPYC).", "first guesses at the step's saddles with the learned potential PET-MAD and D3(BJ) (108 atoms): 527 s on 16 vCPUs (AMD EPYC).", "searches for saddles and their ends with a learned potential, and not DFT, 3 runs (108 atoms): 9 to 162 s each on one shared H100.", "relaxations with a learned potential, and not DFT, 2 runs (98 to 108 atoms): 20 to 36 s each on one shared H100.", "checks of the proposed structures with the learned potential PET-MAD and D3(BJ), 2 runs (108 atoms): 67 to 143 s each on 8 vCPUs (Intel Xeon).", "search for the lowest product with the learned potential PET-MAD and D3(BJ) (108 atoms): 491 s on 16 vCPUs (AMD EPYC).", "single points of a molecule or a capped cluster in HSE06-D3(BJ), ωB97M-V, r²SCAN+rVV10, in a triple-zeta basis, in PySCF, 3 runs (10 to 28 atoms): 36 to 245 s each on 8 vCPUs (AMD EPYC).", "single points of a molecule or a capped cluster in HSE06-D3(BJ), ωB97M-V, r²SCAN+rVV10, in a triple-zeta basis, in PySCF, 4 runs (32 to 42 atoms): 235 to 838 s each on 16 vCPUs (AMD EPYC, Intel Xeon)."]}